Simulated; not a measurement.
{"formula": "CrNpO4(OH)2", "space_group": "P-1", "property": "magnetic ground state among collinear orders", "method": {"name": "r²SCAN", "program": "dft", "known_error": "On compounds of Ce, Yb and the actinides in our tests, it told rightly whether a magnet has a net moment or is an antiferromagnet in 29 of 41, and gave moments to 30 of 43 that have no magnetic order."}, "notes": ["The moments are spins alone, and a site's is that within a sphere whose radius is about 0.4 of its atom's shortest bond.", "A label such as O2 counts that element's sites, in the structure's order.", "The values with spin–orbit coupling rest on a further run, with no atom moved and the spins started along c. All the others leave it out.", "A partly filled 5f shell has several states in r²SCAN, and a calculation can end in one that is up to 0.1 eV per atom above the lowest, with another gap and another ranking of the magnetic orders.", "The moments on neptunium are the spins alone, without the orbital moment, which opposes the spin and is usually as large or larger. The real moments on neptunium, and their order, may be quite different, or they may vanish.", "r²SCAN puts the filled 5f levels of neptunium too high and the empty ones too low, so the real gap may be much wider than r²SCAN's, as it was by 1.5 to 2 eV in our tests of three dioxides.", "The ground state's two gaps alone don't show whether spin–orbit coupling has inverted the bands."], "caution": "Some of these results are doubtful; see the notes after them.", "values": {"magnetic_order": "ferromagnetic", "kind_of_order_is_decided_in_this_method": false, "net_moment_μB_per_formula_unit": 3.0, "magnetisation_T": 0.33, "site_moments_μB": {"Cr": 2.25, "Np": 0.36, "O2": -0.05, "O3": -0.06}, "with_spin_orbit": {"sizes_of_spin_moments_μB": {"Cr": 2.24, "Np": 0.31}, "net_spin_moment_μB_per_formula_unit": 2.95}, "without_it_on_the_same_k_points": {"sizes_of_spin_moments_μB": {"Cr": 2.25, "Np": 0.36}, "net_spin_moment_μB_per_formula_unit": 3.0}, "list_of_orders": [{"order": "parallel spins", "energy_meV_per_magnetic_atom": 0}, {"order": "spins opposed in all of the Cr–Np pairs at 3.97 Å, none of the Cr–Cr pairs at 4.92 Å, all at 5.08 Å and none at 5.40 Å", "energy_meV_per_magnetic_atom": 1.9}, {"order": "spins opposed in none of the Cr–Np pairs at 3.97 Å, none of the Cr–Cr pairs at 4.92 Å, none at 5.08 Å and half at 5.40 Å (0.4 μB on only half of the Np)", "energy_meV_per_magnetic_atom": 4.3}]}, "structure": {"cell": {"a": 4.922, "b": 5.082, "c": 5.397, "alpha": 63.33, "beta": 89.59, "gamma": 63.52}, "sites": [["Cr", "1a", 0, 0, 0], ["Np", "1f", 0.5, 0, 0.5], ["O", "2i", 0.0775, 0.5365, 0.2307], ["O", "2i", 0.2565, 0.8641, 0.7528], ["O", "2i", 0.3654, 0.8789, 0.253], ["H", "2i", 0.1124, 0.4751, 0.7863]], "relaxed_in": "r²SCAN", "starting_structure": "a calculated one from the Alexandria database"}, "ground_state": {"method": "r²SCAN", "program": "dft", "energy_above_hull_meV_per_atom": 98}, "notes_on_the_results": {"notes": ["By their coarse meshes of k-points, the list's energies can be several meV off.", "The magnetic order is undecided, since the lowest states are too close to rank with confidence. One of them has opposed spins and no net moment, and the values are for another. The pairs that O bridges at over 140° are Cr–O–Np at 3.66 Å (143°).", "This is the lowest state found from 15 collinear starts. The list's distances and energies, per Cr or Np atom, are from rougher runs with fewer k-points, on the structure relaxed from parallel spins. With the full k-points, and relaxed only where that promised a gain, the best other state lies 1.9 meV per Cr or Np atom higher. The gap depends on the order: in r²SCAN and on the same k-points, another state, with opposed spins and no net moment, has a gap of 0.29 eV. The list leaves out further states, from +5.7 up."]}}